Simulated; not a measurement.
{"formula": "Li3Ni2RuO6", "space_group": "C2/m", "property": "altermagnetism and spin splitting", "method": {"name": "r²SCAN+U (U = 2.4 eV on Ni)", "program": "dft", "known_error": "Its classing of a given order agreed with a second analysis for all 137 antiferromagnets in our tests, so it is as sure as the calculated order and structure."}, "notes": ["The remaining notes are on the crystal's structure and ground state.", "r²SCAN+U can choose the wrong magnetic order, or give one to a crystal that really has none."], "caution": "The crystal's structure or ground state is in some doubt; see the notes after the results.", "structure": {"cell": {"a": 5.123, "b": 8.864, "c": 5.071, "beta": 109.84}, "sites": [["Li", "2a", 0, 0, 0], ["Li", "4g", 0, 0.3313, 0], ["Ni", "4h", 0, 0.1667, 0.5], ["Ru", "2d", 0, 0.5, 0.5], ["O", "4i", 0.2591, 0, 0.7288], ["O", "8j", 0.2366, 0.341, 0.733]], "relaxed_in": "r²SCAN+U (U = 2.4 eV on Ni)", "starting_structure": "a calculated one from the Alexandria database"}, "values": {"is_altermagnet": false, "largest_spin_moment_within_a_sphere_μB": 1.64}, "ground_state": {"method": "r²SCAN+U", "program": "dft", "energy_above_hull_meV_per_atom": 0, "magnetic_order": "antiferromagnetic"}, "notes_on_the_results": {"notes": ["In the calculated order, spins are opposed in all of the Ni–Ru pairs at 2.96 Å. The real crystal's pattern can be another.", "It isn't an altermagnet, since a translation takes one spin's atoms to the other's, which makes the two spins' bands the same at every k-point. None of the orders that were searched is one.", "The remaining notes are on the crystal's structure and ground state.", "The crystal has moments on Ru, which has no U, and in our tests on such compounds the gap in r²SCAN+U was typically a third of HSE06's.", "The ground state leaves out spin–orbit coupling, which is strong on Ru, and can change or remove the moments, and with them the order and any gap."]}}